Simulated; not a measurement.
{"formula": "Cs2SrEuBi2", "space_group": "P-4m2", "property": "relaxed structure and formation energy", "method": {"name": "r²SCAN+rVV10", "program": "our DFT code"}, "notes": ["A learned potential took the relaxation's first steps, and DFT finished it. No distortion of lower symmetry was looked for, except any that an order of spins or orbitals brings, so the crystal may be unstable against one.", "The values with spin–orbit coupling rest on a further run, with no atom moved and the spins started along c. All the others leave it out. In our tests on six compounds, our DFT code and VASP differed by 0.01 eV per atom on average in the coupling's effect on the formation energy.", "The hull is built from a list of measured and predicted phases of these elements, in the same method. Most of those were relaxed by a learned potential and then loosely by DFT, which in a few left the potential's cell as it was.", "Without spin–orbit coupling, which lowers free atoms of Tl, Pb, Bi and Po, the cohesive energy is too high.", "Our list of phases has no other structure of this formula, so none was compared.", "r²SCAN can make the volume of a compound of divalent Eu 5% too small.", "Its gap is called direct or indirect in the zone of the magnetic cell, which is twice as large as the crystal's primitive cell and folds its bands. r²SCAN puts europium's filled 4f states too high, so the real gap may be much wider than r²SCAN's.", "Its two gaps alone don't show whether spin–orbit coupling has inverted the bands.", "With spin–orbit coupling a gap in r²SCAN+rVV10 is usually too narrow, unless the bands are inverted, so it needn't be nearer the real one than the gap without.", "r²SCAN+rVV10 can choose the wrong magnetic order, or give one to a crystal that really has none."], "values": {"formation_energy_eV_per_atom": -0.884, "energy_above_hull_meV_per_atom": 1, "cohesive_energy_eV_per_atom": 2.72, "band_gap_eV": 0.34, "gap_is_direct": true, "least_direct_gap_eV": 0.34, "density_g_per_cm3": 5.3, "volume_Å3_per_atom": 48.21, "magnetic_order": "antiferromagnetic", "kind_of_order_is_decided_in_this_method": true, "net_moment_μB_per_formula_unit": 0.0, "formation_energy_with_spin_orbit_eV_per_atom": -0.869, "band_gap_with_spin_orbit_eV": 0.11, "dimensions_of_bonding": 3, "is_polar": false, "nearest_neighbours_Å": {"Eu–Bi": 3.35, "Sr–Bi": 3.35, "Cs–Bi": 3.88}, "neighbours": {"Cs": "5 Bi (1 at 3.88 and 4 at 4.30 Å), 2 Sr at 4.35 Å, 2 Eu at 4.35 Å and 4 Cs at 4.67 Å [1 more Bi at 5.06 Å]", "Sr": "4 Bi at 3.35 Å, 4 Eu at 4.02 Å and 4 Cs at 4.35 Å", "Eu": "4 Bi at 3.35 Å, 4 Sr at 4.02 Å and 4 Cs at 4.35 Å", "Bi": "2 Sr at 3.35 Å, 2 Eu at 3.35 Å and 5 Cs (1 at 3.88 and 4 at 4.30 Å) [1 more Cs at 5.06 Å]"}, "lowest_mixture_of_other_formulas": [{"formula": "CsSrBi", "space_group": "P4/nmm", "share_of_atoms": 0.5, "formation_energy_eV_per_atom": -0.908, "structure_is_from": "OQMD"}, {"formula": "CsEuBi", "space_group": "P4/nmm", "share_of_atoms": 0.5, "formation_energy_eV_per_atom": -0.862, "structure_is_from": "OQMD"}], "energy_above_that_mixture_meV_per_atom": 1}, "structure": {"cell": {"a": 5.688, "c": 8.94}, "sites": [["Cs", "2g", 0, 0.5, 0.3674], ["Sr", "1a", 0, 0, 0], ["Eu", "1b", 0.5, 0.5, 0], ["Bi", "2g", 0, 0.5, 0.8017]], "relaxed_in": "r²SCAN+rVV10", "before_relaxation": {"source": "a calculated one from the Open Quantum Materials Database", "space_group": "P-4m2", "cell": {"a": 5.667, "c": 9.069}, "sites": [["Cs", "2g", 0, 0.5, 0.3676], ["Sr", "1a", 0, 0, 0], ["Eu", "1b", 0.5, 0.5, 0], ["Bi", "2g", 0, 0.5, 0.7989]]}}, "notes_on_the_results": {"notes": ["The formation energy is relative to bcc Cs, fcc Sr (ferromagnetic in r²SCAN+rVV10, unlike the real metal; the moments lower that metal by about 8 meV per Sr atom), distorted bcc Eu (antiferromagnetic in r²SCAN+rVV10) and rhombohedral Bi."], "on_the_method": {"known_error": "On compounds with a large volume per atom in our tests, it missed measured formation enthalpies by 0.06 eV per atom and volumes by 1.7% on average. Its competing phases and elements may have used any of our builds. Put on one zero, their energies agreed within 0.13 meV per atom in nine of ten, but about one magnetic run in fifty ended in another state."}}, "run_times": {"relaxation_and_ground_state": ["The learned potential PET-OMat, first guess at the structure, which DFT may not use (6 atoms): 7 s on 4 vCPUs (AMD EPYC).", "Our DFT code, r²SCAN+rVV10 single point, 8 runs (spin-polarised): from 24 s (6 atoms, 64 k-points, light settings) to 60 s (6 atoms, 256 k-points) on 4 vCPUs (Intel Xeon), summing to 4.5 min.", "Our DFT code, r²SCAN+rVV10 relaxation, 4 runs (spin-polarised): from 9 s (6 atoms, 192 k-points, 2 steps) to 37 s (6 atoms, 64 k-points, 5 steps) on 16 vCPUs, summing to 87 s.", "Our DFT code, r²SCAN+rVV10 single point with band energies, 3 runs (12 atoms, spin-polarised): from 13 s (3×3×3 k-mesh, bands at 9 k-points) to 44 s (96 k-points, bands at 42 k-points) on 16 vCPUs (Intel Xeon), summing to 96 s.", "Our DFT code, r²SCAN+rVV10+SOC single point with band energies, 2 runs (12 atoms, 3×3×3 k-mesh): 35 s (bands at 9 k-points) and 39 s (with a search for the band edges over many further k-points) on 16 vCPUs (Intel Xeon).", "Together these used 87 vCPU-minutes."]}}